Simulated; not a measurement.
{"formula": "Ce2AcPt4", "space_group": "Immm", "property": "orbital make-up of the electronic states", "method": {"name": "r²SCAN, with Löwdin's projections of the states", "program": "our DFT code", "known_error": "In our tests on 61 crystals, our DFT code and VASP agreed within 0.05 eV on a centre and 1 point on a share nine times in ten, but another choice of orbitals often changes a share by 10 to 60% of itself, and typically moves a centre by 0.1 eV, or by 0.3 for an early metal's d and 0.7 for a metal's p."}, "notes": ["Our DFT code projects the states on free atoms' orbitals, made orthogonal by Löwdin's method, and our own script averages over energy, so counts and shares are approximate.", "A shell's centre is the mean energy of the middle 80% of its filled states, over all its element's atoms, and its marks are the means around their 10% and 90% points. Its count includes its share of the bonds, so a formally empty shell has one too.", "Energies are from the Fermi level, and states are counted down to −12 eV, or −17 for Ce 5d and Ac 6d. A shell may have gaps between its marks, so its centre is a mean and needn't be a level. Weight in a distant band can pull a mark far out, and the centre too.", "Densities of states are of both spins, and are converged to about 5%, except beside narrow peaks and in dips. Those at the Fermi level are averaged over about 0.1 eV, so beside a steep edge they take in its tail.", "The rest of the states lies in shells that aren't named, such as most elements' outer s, or in no orbital, as between the atoms. Most metals' empty p shells aren't projected on, so their neighbours' counts and shares take in part of that weight.", "The d shells of Ce and Ac are wide enough to take in part of the neighbours' states, so their weight in the filled states and at the Fermi level can be too high.", "The f shell of Ac is empty in the free atom, so its count is mixed in from other states, and its weight in the filled states and at the Fermi level depends much on the projection.", "These states are calculated without spin–orbit coupling, which would split Ce 4f and Pt 5d.", "The remaining notes are on the crystal's structure and ground state.", "r²SCAN leaves the 4f electron of trivalent Ce at the Fermi level, which can make an insulator a metal. A partly filled 4f shell has several states in r²SCAN, and a calculation can end in one that is up to 0.1 eV per atom above the lowest.", "r²SCAN can give a metal moments that are too large, or that the real one lacks, and can choose the wrong order."], "caution": "The crystal's structure or ground state is in some doubt; see the notes after the results.", "structure": {"cell": {"a": 4.008, "b": 4.289, "c": 19.654}, "sites": [["Ce", "4i", 0, 0, 0.3149], ["Ac", "2b", 0, 0.5, 0.5], ["Pt", "4i", 0, 0, 0.1633], ["Pt", "4j", 0.5, 0, 0.4311]], "relaxed_in": "r²SCAN", "starting_structure": "a calculated one from the Alexandria database"}, "values": {"filled_shells": {"Ce 5d": {"electrons_per_atom": 2.1, "centre_eV": -2.87, "lower_mark_eV": -4.9, "upper_mark_eV": -0.4}, "Ce 4f": {"electrons_per_atom": 1.1, "centre_eV": -0.54, "lower_mark_eV": -3.0, "upper_mark_eV": 0.0}, "Ac 6d": {"electrons_per_atom": 2.0, "centre_eV": -3.23, "lower_mark_eV": -5.3, "upper_mark_eV": -0.4}, "Ac 5f": {"electrons_per_atom": 0.4, "centre_eV": -2.96, "lower_mark_eV": -4.8, "upper_mark_eV": -0.6}, "Pt 5d": {"electrons_per_atom": 8.9, "centre_eV": -3.3, "lower_mark_eV": -4.6, "upper_mark_eV": -1.9}}, "states_at_the_fermi_level_per_eV_per_atom": 1.35, "mean_states_per_eV_per_atom_in_ranges_from_the_fermi_level": {"−1.5 to 0 eV": 0.55, "−0.3 to 0 eV": 1.2, "0 to 0.3 eV": 0.97, "0 to 1.5 eV": 2.09}, "shares_at_the_fermi_level_percent": {"Ce 4f": 58, "Ce 5d": 13, "Pt 5d": 8, "Ac 6d": 8, "Ac 5f": 1, "the rest": 11}, "states_at_the_fermi_level_per_eV_per_atom_of_its_element": {"Ce 5d": 0.62, "Ce 4f": 2.76, "Ac 6d": 0.79, "Ac 5f": 0.1, "Pt 5d": 0.2}}, "ground_state": {"method": "r²SCAN", "program": "our DFT code", "energy_above_hull_meV_per_atom": 0, "magnetic_order": "antiferromagnetic", "kind_of_order_is_decided_in_this_method": false}, "notes_on_the_results": {"notes": ["Within 1.5 eV of the Fermi level the density of states, per eV and atom and averaged over about 0.1 eV, is highest (6.10) at the upper end of that range. Within 1.5 eV of the Fermi level it is lowest (0.18) at −1.20 eV.", "The remaining notes are on the crystal's structure and ground state.", "The magnetic order is undecided, since the lowest states are too close to rank with confidence."]}, "run_times": {"this_property": ["Our DFT code, r²SCAN single point with density of states (14 atoms, 405 k-points, 2,312-point k-mesh for the density of states, spin-polarised): 9.7 min on 16 vCPUs (Intel Xeon)."]}}